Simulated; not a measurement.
{"material": "amorphous In₅₇Ge₂₂Sn₁₃Si₈ oxide", "nominal_atomic_percent": {"Ge": 8.1, "In": 20.99, "O": 63.17, "Si": 2.95, "Sn": 4.79}, "how_its_cells_were_made": "The learned potential PET-MAD-S 1.6 cooled 6 melts of about 101 atoms (starting temperature 3100 to 3800 K) at 69 to 84 K/ps, with its pressure corrected to DFT's, to 45% of their starting temperature, and then to 300 K in a few ps. VASP, in r²SCAN+rVV10 without spin, then relaxed each glass's atoms and volume at 0 K. Springs kept the hot anions from pairing. So fast a quench leaves more disorder than a real glass has, and the composition may really crystallise or unmix.", "cell": "Number 4 of 6. One cell's values scatter about the glass's.", "atoms_in_the_cell": {"Ge": 9, "In": 20, "O": 62, "Si": 3, "Sn": 4}, "structure": {"method": "A learned potential's quench, last relaxed in r²SCAN+rVV10 by our DFT code.", "cubic_cell_side_angstrom": 10.79, "positions_angstrom": {"Ge": [[3.04, 3.88, 0.68], [7.53, 8.83, 0.22], [10.25, 3.52, 2.8], [6.44, 5.53, 7.48], [3.77, 1.09, 1.99], [6.44, 0.34, 2.34], [10.57, 8.21, 1.54], [2.87, 8.39, 4.03], [10.09, 2.81, 5.73]], "In": [[8.09, 6.29, 2.12], [8.18, 0.22, 5.54], [3.99, 5.59, 5.74], [6.27, 7.9, 4.65], [5.8, 5.44, 10.47], [8.63, 3.96, 10.54], [4.05, 7.82, 8.48], [6.39, 2.59, 7.84], [5.02, 0.36, 9.87], [2.09, 9.29, 0.25], [6.4, 3.0, 4.63], [8.91, 5.59, 5.6], [0.38, 0.39, 3.18], [1.14, 5.82, 6.87], [0.56, 5.66, 10.06], [10.06, 9.79, 8.59], [4.88, 8.38, 1.26], [4.85, 0.18, 5.19], [1.73, 5.86, 2.68], [2.51, 2.46, 4.71]], "O": [[5.75, 6.65, 6.22], [4.94, 4.34, 7.38], [0.04, 7.05, 2.78], [4.11, 4.34, 10.13], [8.85, 8.11, 1.36], [8.39, 10.4, 0.18], [10.5, 2.01, 2.0], [2.71, 6.63, 4.32], [2.58, 4.06, 6.19], [2.98, 8.45, 2.26], [9.08, 9.43, 6.78], [7.33, 1.33, 3.48], [10.58, 6.87, 8.38], [5.4, 7.05, 2.92], [6.42, 1.46, 6.13], [5.72, 6.6, 8.77], [10.49, 3.66, 9.77], [1.58, 2.0, 7.96], [0.64, 7.67, 0.08], [3.51, 7.83, 10.48], [6.62, 9.82, 5.06], [9.7, 10.15, 4.26], [3.42, 0.06, 0.55], [3.84, 9.92, 8.42], [8.61, 8.39, 9.4], [9.01, 5.96, 10.18], [8.13, 6.36, 7.57], [10.61, 6.92, 5.62], [4.78, 10.74, 3.0], [5.22, 4.75, 4.12], [1.15, 10.65, 9.56], [7.0, 4.25, 9.09], [10.38, 4.34, 6.53], [8.09, 2.18, 0.39], [6.73, 7.16, 0.58], [0.96, 4.12, 3.55], [7.25, 4.3, 6.27], [3.72, 2.86, 1.91], [3.78, 5.38, 1.82], [1.53, 4.81, 0.89], [0.89, 9.55, 7.19], [9.36, 4.64, 1.74], [4.24, 8.84, 4.98], [5.63, 1.22, 1.03], [4.53, 2.18, 4.39], [6.74, 9.42, 1.97], [7.94, 6.67, 4.13], [2.34, 1.0, 3.06], [0.43, 9.83, 1.54], [2.92, 6.97, 7.0], [1.92, 4.98, 8.64], [1.42, 9.29, 4.38], [6.38, 4.86, 1.72], [0.51, 1.81, 4.98], [6.98, 0.95, 9.08], [3.0, 0.68, 5.95], [9.04, 1.79, 6.61], [9.16, 3.54, 4.28], [4.43, 1.9, 8.49], [5.92, 9.29, 10.28], [2.36, 2.59, 10.37], [9.61, 1.01, 9.26]], "Si": [[8.2, 0.98, 10.16], [5.16, 5.44, 2.67], [9.02, 6.89, 8.84]], "Sn": [[3.19, 3.49, 8.31], [2.3, 0.11, 7.66], [0.61, 1.91, 9.75], [10.62, 8.9, 5.55]]}}, "density": {"method": "The volume that VASP's r²SCAN+rVV10 gave after the learned potential's quench.", "known_error": "It was 4% from the measured density (root mean square) in 45 oxide glasses and dense films.", "g_per_cm3": 5.95}, "thermal_conductivity": {"method": "Calculated by the harmonic theory of Allen and Feldman, in r²SCAN+rVV10 without spin, by our plane-wave PAW DFT code. That relaxed the cell's atoms again at its volume, to 0.003 eV/Å, and found its force constants by perturbation theory, at 500 eV and Γ. They were interpolated to 4×4×4 wavevectors, with the long-ranged forces of the Born charges. A mode's diffusivity sums its couplings to the others by the heat flux, and we gave that sum's delta function a Gaussian's standard deviation of 1.1 meV, which is four spacings of the lower half of the modes. The modes have Bose–Einstein statistics, and the structure is frozen at every temperature. Anharmonicity, the long free paths of sound waves, any electrons' heat and a film's interfaces are left out.", "known_error": "It usually reads low, and it failed its check on films. For about 55 bulk oxide glasses at room temperature, it gave a median 0.8 of the measured value, and 0.65 to 1.1 for eight in ten. About a quarter of those were measured as diffusivities, which we multiplied by our own heat capacities. For 19 oxide and nitride films the median was 0.8 too, but that range was 0.5 to 1.6, and it predicted the changes between one laboratory's films no better than assuming none. In–Zn and In–Ga–Zn oxides read 0.45 to 0.75, and no oxide of Hf or Zr could be checked. Other temperatures are nearly unchecked, and the cold values can be much lower still, as Si₃N₄'s was at 100 K.", "at_300_k_w_per_m_k": 0.685, "along_x_y_and_z_at_300_k_w_per_m_k": [0.695, 0.704, 0.656], "by_temperature_w_per_m_k": {"100 K": 0.393, "150 K": 0.513, "200 K": 0.593, "250 K": 0.647, "300 K": 0.685, "400 K": 0.732, "500 K": 0.757, "600 K": 0.772}}, "dielectric_response": {"method": "Perturbation theory in r²SCAN+rVV10 by our DFT code, on a shifted 2×2×2 mesh, with the ions' part from the harmonic modes at Γ. One soft mode can dominate that part in a cell.", "known_error": "These weren't themselves checked against measurements. In 356 oxide cells both constants were a median 2% above those of a method in VASP, whose static constant erred by about 25% against measured oxides. That one was 1.6 to 1.8 times too high for five of nine films with much La or Zr, and only 0.4 to 0.6 of the four highest measured constants, those of Nb₂O₅, SrTa₂O₆, LaLuO₃ and a bismuth borate.", "electronic_dielectric_constant": 3.91, "static_dielectric_constant": 13.3, "mean_born_charges_e": {"Ge": 3.57, "In": 3.31, "O": -2.0, "Si": 3.29, "Sn": 3.91}}, "run_times": ["r²SCAN+rVV10 relaxation, perturbation theory with a field and Allen–Feldman sums in our DFT code (98 atoms): 607 s on 16 vCPUs (AMD EPYC)."]}